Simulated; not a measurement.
{"formula": "CuRhO2", "space_group": "R-3m", "property": "large polarons", "method": {"name": "r²SCAN, by Fröhlich's model and Feynman's solution of it, from the band masses, the Born charges and the vibrations at Γ", "program": "dft", "known_error": "In our tests on six simple semiconductors and halides, the electrons' coupling lay within 20% of the value that follows from measurements in five (listed by Devreese, arXiv:cond-mat/0004497) and was half of it in CuCl (whose measured phonon we took from memory), and holes, edges of d or f bands and compounds of Pb, Bi or Po weren't tested."}, "notes": ["Masses are in electron masses, at the polar phonons' energy from each band edge, and α is the Fröhlich coupling. The model leaves out short-range forces, which can trap a carrier whatever its α.", "Here k is in the reciprocal vectors of the cell that is given.", "The remaining notes are on the crystal's structure and ground state.", "r²SCAN puts Cu's and Ag's filled d levels too high, so such a compound's gap is typically 0.8 to 1.5 eV too narrow, and can close."], "caution": "Some of these results are doubtful; see the notes after them.", "values": {"electron_frohlich_coupling": 0.148, "electron_polaron_binding_meV": 11, "electron_polaron_mass_m_e": 0.6, "hole_frohlich_coupling": 0.295, "hole_polaron_binding_meV": 23, "hole_polaron_mass_m_e": 2.3, "mean_longitudinal_polar_phonon_meV": 76}, "structure": {"cell": {"a": 3.085, "c": 17.023}, "sites": [["Cu", "3a", 0, 0, 0], ["Rh", "3b", 0, 0, 0.5], ["O", "6c", 0, 0, 0.1072]], "relaxed_in": "r²SCAN", "starting_structure": "a measured one from the Crystallography Open Database"}, "ground_state": {"method": "r²SCAN", "program": "dft", "energy_above_hull_meV_per_atom": 0, "magnetic_order": "none"}, "notes_on_the_results": {"notes": ["ε∞ is 9.72 and ε₀ is 11.3, and 1/ε∞ − 1/ε₀, as a mean over directions, is 0.0141. The longitudinal polar modes that screen most lie between 74 and 88 meV.", "Electrons, at a point near k = (0, 0.32, 0.95): the conductivity mass is 0.58, and α uses ⟨√m⟩² = 0.61. Summed over the polar modes, α is 0.15, and with a mean phonon of 76 meV the length √(ħ/2mω) is 9.1 Å. The polaron is bound by 11.3 meV, and its mass is 0.60.", "Holes, at a point near k = (0.27, 0.37, 1): the conductivity mass is 2.2, and α uses ⟨√m⟩² = 2.6. Summed over the polar modes, α is 0.30, and with a mean phonon of 77 meV the length √(ħ/2mω) is 4.4 Å. That is only a few atomic spacings, so the model's values are rough. The polaron is bound by 22.7 meV, and its mass is 2.3. With the band's anisotropy, the coupling is taken to add to the polaron's mass as α = 0.36 would in a round band. By direction and band, the masses run from about 1.3 to 7.9 or more, so one mass stands for them only roughly.", "With so narrow a calculated gap, ε∞ and a light band's mass can be far off, and the polarons' values with them."]}, "run_times": {"this_property": ["r²SCAN DFPT Γ-point phonons, permittivity and Born charges with their ground state (4 atoms, 500 k-points, 600-point k-mesh for the field's response in a reduced basis): 3.1 min on 4 vCPUs (AMD EPYC).", "r²SCAN single point with band energies, 4 runs (4 atoms, 256 k-points): from 2 s (bands at 1 k-point) to 4 s (bands at 197 k-points) on 4 vCPUs (AMD EPYC), summing to 11 s.", "Together these used 13 vCPU-minutes."]}}